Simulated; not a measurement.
{"formula": "Er(OH)3", "space_group": "P6_3/m", "property": "relaxed structure and formation energy", "method": {"name": "r²SCAN", "program": "our DFT code", "known_error": "On compounds of trivalent lanthanides with 4f in the core in our tests, it missed measured volumes by 1.5% and five formation enthalpies by 0.1 eV per atom on average. Its competing phases and elements may have used one too. Put on one zero, their energies agreed within 0.13 meV per atom in nine of ten, but about one magnetic run in fifty ended in another state."}, "notes": ["The hull is built from a list of measured and predicted phases of these elements, in the same method. Most of those were relaxed by a learned potential and then loosely by DFT, which in a few left the potential's cell as it was.", "The formation energy leaves out zero-point energy, which matters with so much hydrogen.", "Er is calculated as trivalent, with its 4f electrons held in the core, so their moment and levels are left out. Its PAW file is pslibrary's, regenerated with an added f projector that was set by agreement with VASP.", "The gap in r²SCAN is usually too narrow, but the 4f levels that are left out, above all Pr's and Tb's, can really lie inside a wide gap, and make the real one narrower still."], "caution": "Some of these results are doubtful; see the notes after them.", "structure": {"cell": {"a": 6.216, "c": 3.474}, "sites": [["Er", "2c", "1/3", "2/3", 0.25], ["O", "6h", 0.3968, 0.0848, 0.25], ["H", "6h", 0.277, 0.1397, 0.25]], "relaxed_in": "r²SCAN", "before_relaxation": {"source": "a measured one from the Crystallography Open Database", "space_group": "P6_3/m", "cell": {"a": 6.243, "c": 3.527}, "sites": [["Er", "2c", "1/3", "2/3", 0.25], ["O", "6h", 0.3945, 0.0844, 0.25], ["H", "6h", 0.23, 0.09, 0.25]]}}, "values": {"formation_energy_eV_per_atom": -2.128, "energy_above_hull_meV_per_atom": 0, "band_gap_eV": 4.37, "gap_is_direct": true, "least_direct_gap_eV": 4.37, "density_g_per_cm3": 6.24, "volume_Å3_per_atom": 8.3, "magnetic_order_without_4f_moments": "none", "dimensions_of_bonding": 3, "is_polar": false, "nearest_neighbours_Å": {"O–H": 0.96, "Er–O": 2.37}, "neighbours": {"Er": "9 O (6 at 2.37 and 3 at 2.43 Å) [ErO₉ tricapped trigonal prism]", "O": "1 H at 0.96 Å and 3 Er (2 at 2.37 and 1 at 2.43 Å)", "H": "1 O at 0.96 Å, facing 2 O at 2.30 Å (O–H···O 115°)"}, "shortest_distances_of_other_pairs_Å": {"Er–Er": 3.47}, "lowest_mixture_of_other_formulas": [{"formula": "ErO(OH)", "space_group": "P2_1/m", "share_of_atoms": 0.571, "formation_energy_eV_per_atom": -2.92, "structure_is_from": "the Materials Project"}, {"formula": "H2O", "space_group": "Cmc2_1", "share_of_atoms": 0.429, "formation_energy_eV_per_atom": -1.045, "structure_is_from": "the Materials Project"}], "energy_above_that_mixture_meV_per_atom": -12}, "measured": ["Measured at an unlisted temperature: a = 6.243 Å and c = 3.527 Å (Beall et al., Journal of Inorganic and Nuclear Chemistry 39, 65, 1977; COD 4031387). The relaxed volume is 2.4% smaller. In the measured cell, the relaxed fractional coordinates put every atom but H within 0.02 Å of its measured place, and every H within 0.31 Å. A measured place of H is often rough, above all where it was found with X-rays, which hardly see H and put it too near the atom that it is bonded to.", "Measured: density 6.15 g/cm³ (single crystal, X-ray).", "Measured: density 6.09 g/cm³ (single crystal, pycnometer).", "Measured: formation enthalpy -326.8 kcal/mol (298 K).", "Measured: formation enthalpy -340.5 kcal/mol (298 K).", "Measured: volume 8.50 Å³/atom (diffraction)."], "notes_on_the_results": {"notes": ["DFT reaches this structure both by itself and after a learned potential has taken the relaxation's first steps. No distortion of lower symmetry was looked for, except any that an order of spins or orbitals brings, so the crystal may be unstable against one.", "The formation energy is relative to hcp Er (with weak ferromagnetic 5d moments in r²SCAN; another order or stacking of that metal may lie slightly lower), O₂ molecules and H₂ molecules.", "Learned potentials relaxed some other structures of this formula and put them higher, and DFT didn't calculate them, so one may still be lower. The nearest is in space group R-3, and is estimated to lie about 10 meV per atom higher.", "The relaxed crystal is itself among the listed phases, one from the Materials Project, and the Materials Project or the COD lists a sample in its space group.", "Formation energies here have false steps from one lanthanide to the next. In our tests against measurement, and relative to La₂O₃, the sesquioxides in plain r²SCAN are bound too weakly by 0.4 eV for each Pr, 0.25 for Nd and 0.1 for Sm, and too strongly for Tb to Tm. The steps are smaller in alloys. The energy above the hull mostly cancels these steps. These calculations overstate the lanthanides' contraction. In our r²SCAN tests against measured cells, insulators' volumes were typically 2% too large with Pr or Nd and 1 to 2% too small with Dy to Tm, against 0.5% too large with Y, La or Lu.", "No moments survive from a start with parallel spins.", "The band gap is direct, at Γ."]}, "run_times": {"relaxation_and_ground_state": ["Our DFT code, r²SCAN single point, 3 runs (14 atoms): from 8 s (112 k-points, spin-polarised) to 8 s (396 k-points) on 4 vCPUs (AMD EPYC), summing to 24 s.", "Our DFT code, r²SCAN relaxation, 2 runs (14 atoms, 7 steps): 5 s (112 k-points) and 6 s (96 k-points) on 4 vCPUs (AMD EPYC).", "Our DFT code, r²SCAN single point with band energies, 2 runs (14 atoms, 112 k-points): 5 s (bands at 3 k-points) and 9 s (bands at 91 k-points) on 4 vCPUs (AMD EPYC).", "Together these used 3.3 vCPU-minutes."]}}